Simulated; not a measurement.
{"fragment": "Rh(CH2CHCH2)(CO)2", "formula": "RhC5H5O2", "covered_by": "NH*, 6 in the cell, or 6.0 a nm²", "face": "Rh(111)", "about": "Part of a network of reactions for the thermal atomic layer deposition of Rh on itself. The slab was cut from the crystal at rev-vdW-DF2's lattice (a = 3.811 Å), and is 6.6 Å thick, with its lowest 50% of atoms held. In rev-vdW-DF2's tests of this slab with Cl, CO and an adatom, a finer k-mesh than the energies' moved an energy of adsorption by up to 0.01 eV (0.6%), a wider cell (where the site was the same) by 0.04 eV (2.1%), and more held layers by 0.06 eV (3.0%), where the percentages are of those energies' mean size. The clean slab has no moment in rev-vdW-DF2, but r²SCAN+rVV10 has a magnetic state that is 3 meV an atom lower, which isn't used.", "method": "Plane-wave PAW DFT in our DFT code. rev-vdW-DF2 made the structures and vibrations, from starts that learned potentials proposed, and r²SCAN+rVV10, optB88-vdW and RPBE are single points on those structures. optB88-vdW is close kin to rev-vdW-DF2, so their agreement shows little. RPBE has no dispersion, so it binds large fragments too weakly, to the slab and to each other. A star marks what is adsorbed. Energies are electronic, with no zero-point energy unless they say so. PET-MAD ran with D3 dispersion. The slab is Rh64, with its lowest 32 atoms held, in a cell of 1.01 nm² by 25 Å, with a dipole correction. Its k-mesh is 2×2 shifted for structures and 3×3 shifted for energies, which are extrapolated from a Gaussian smearing of 0.2 eV. Each energy had a search for lower electronic states. rev-vdW-DF2's also tested for a magnet, and the other methods have spin only where it found one. In a bond or a structure the slab's atoms are marked (s) and the layer's (l), and z is from the slab's highest atom under the layer alone. Atoms count as bonded within 1.22 times the sum of their covalent radii plus 0.1 Å, and hollows of different stacking aren't told apart. Wavenumbers are with the slab held still, so by the reduced mass the stretch of a bond to one of its atoms is too low, by up to about half where that atom is much the lighter. The layer is held still too, so the stretch of a heavy atom's bond to one of its light atoms can be several times too low. The layer's copies are spectators, and whatever the equation names is added to them. Every structure has that same count, which stay whole on the slab but are arranged anew, and its energy is taken against the layer alone, as its own search arranged it, which needn't be the lowest way. What is added can squeeze the spectators into the rest of a small cell, which can cost more than on a wide face at this coverage. Only a metal atom that is added, bare or in a complex, may bond to spectators, and not if one of its ligands is their like. Any other bond to one counts as another species, and so as another step. Whether such a layer would form, or last at a process's temperature, isn't tested here.", "the_layer_alone_in_rev-vdW-DF2": {"copies_by_their_bonds": {"N to 3 Rh": 6}}, "known_errors": ["Against 9 binding energies of H, O and small molecules on Ru, Rh and Ir, derived from measurements, the mean absolute error was 0.33 eV (29% of the mean size) in rev-vdW-DF2, 0.49 (43%) in r²SCAN+rVV10, 0.33 (29%) in optB88-vdW and 0.29 (25%) in RPBE. In rev-vdW-DF2, all of them were too strong. RPBE's error is mostly that of NH₃ and two alkanes, which it binds too weakly or not at all. In rev-vdW-DF2, 7 differences between them of over 0.2 eV (0.61 on average) were 25% off, and 100% had the right sign. So rev-vdW-DF2 missed our pass mark (0.2 eV and 25%, with differences under 50% off and 85% right in sign). Trends between faces are barely tested. No measured case had a halogen, a precursor or a large ligand, or was on Mo or a compound.", "In all 26 whole reactions that were checked against tabulated enthalpies (of metal halides, carbonyls and RuO₄), all four methods put the way from the gaseous precursor to the film too far uphill, by a mean 1.6 to 1.9 eV a molecule (47% to 57% of the mean size). Their spread doesn't show this error, and how it's shared among the steps is unknown.", "That check is of clean faces. Among spectators only two values were checked, water's binding among O on Ru and CO's barrier to burning among O on Rh (with 0.44 of a layer, against the measured 0.5), and the mean absolute error was 0.18 eV (20% of the mean size) in rev-vdW-DF2, 0.33 (37%) in r²SCAN+rVV10, 0.18 (21%) in optB88-vdW and 0.27 (30%) in RPBE. These are too few for a pass.", "A lower arrangement may exist. A fragment that is no step's reactant has seldom had such a start.", "Of 161 random states and tops on covered faces, a search twice as long from another seed found one lower by over 0.1 eV for 29 (18%), by 1.12 eV at most, and only a higher one for 25. It found one for 1 of the 2 that had none.", "In 14 random cases with no spin in the narrower cells, VASP's r²SCAN+rVV10 gave the saddles' heights over their two ends within 0.008 eV of this program's on average (1.0% of their mean size), and 0.04 eV at worst."], "search": "The learned potential PET-MAD relaxed 56 starts, and then 32 changes to the lowest. The starts brought the free molecule down onto the layer or into a hole in it, or took its poses from the clean face, so a lower form may lie behind a barrier. Another learned potential relaxed the lowest again. DFT relaxed 5 of the proposed structures.", "reaction": "Rh(CH2CHCH2)(CO)2(g) → Rh(CH2CHCH2)(CO)2*", "its_energy_eV": {"covered": {"rev-vdW-DF2": -2.38, "r²SCAN+rVV10": -2.85, "optB88-vdW": -2.39, "RPBE": -0.45, "range": "2.40 eV, 119% of their mean size (0.47 eV without RPBE)", "signs": "agree"}, "clean": {"rev-vdW-DF2": -3.27, "r²SCAN+rVV10": -3.78, "optB88-vdW": -3.25, "RPBE": -1.63}}, "rise_from_the_clean_face_eV": {"rev-vdW-DF2": 0.89, "r²SCAN+rVV10": 0.93, "optB88-vdW": 0.86, "RPBE": 1.17, "range": "0.31 eV, 32% of their mean size (0.07 eV without RPBE)", "signs": "agree"}, "entrance": "PET-MAD pressed the molecule through the layer onto the slab and lifted it off in several ways, and DFT relaxed only the highest point of the lowest one or two, with the height of its centre held and springs that keep its bonds from stretching far, which can raise it. A point whose layer then moved by over 0.8 Å is passed over, so the easiest way in may be lower. It lay 4.3 Å from the slab, and at -0.33 eV against the free molecule in rev-vdW-DF2. So no clear barrier over the gas was seen, but the potential may hide one further in.", "in_rev-vdW-DF2": {"bonded": "Rh to 3 Rh; C to 1 Rh (×2)", "bonded_on_the_clean_face": "Rh to 3 Rh; C to 1 Rh (×2)", "bonds_to_the_slab_Å": {"Rh1–Rh(s)": [2.62, 2.66, 2.71], "C10–Rh(s)": [1.95], "C12–Rh(s)": [1.94]}, "own_bonds_Å": {"Rh1–C2": 2.19, "Rh1–C5": 2.18, "C2–C5": 1.41, "Rh1–C7": 2.18, "C5–C7": 1.42, "Rh1–C10": 2.06, "C10–O11": 1.19, "Rh1–C12": 2.04, "C12–O13": 1.19}, "bader_charge_e": -0.34, "bader_charges_e": {"Rh1": 0.37, "C2": -0.12, "C5": -0.05, "C7": -0.12, "C10": 0.82, "O11": -1.13, "C12": 0.82, "O13": -1.14}, "work_function_eV": {"the_layer_alone": 3.56, "with_it": 3.86}, "wavenumbers_cm-1": "52 64 68 72 86 103 146 157 220 233 327 359 364 368 405 419 436 447 480 495 682 731 877 881 912 940 1009 1184 1210 1374 1453 1477 1757 1779 3000 3009 3065 3108 3111", "to_the_nearest_spectators_Å": ["H8–H(l) 2.55", "H3–H(l) 2.55", "C12–N(l) 3.02"], "structure_Å": "Rh1 0.00 0.00 2.06; C2 1.64 -0.36 3.46; H3 2.46 0.10 2.90; H4 1.82 -1.38 3.82; C5 0.66 0.43 4.09; H6 0.03 0.02 4.87; C7 0.32 1.65 3.45; H8 1.08 2.21 2.90; H9 -0.55 2.21 3.80; C10 -1.98 0.54 1.93; O11 -2.78 0.72 2.78; C12 -0.28 -2.02 1.99; O13 -0.41 -2.80 2.88; Rh(s) -0.19 -1.82 0.06; Rh(s) -1.61 0.53 0.01; Rh(s) 1.13 0.51 -0.25; H(l) -0.22 4.29 2.18; H(l) 3.75 2.19 2.18; N(l) -2.84 -3.35 1.11"}, "run_times": ["a search for a fragment's layers with the learned potential PET-MAD (104 atoms): 1,187 s on 16 vCPUs (AMD EPYC).", "anneals by molecular dynamics, and relaxations with a learned potential, and not DFT (76 atoms): 93 s on one shared H100.", "relaxations with a learned potential, and not DFT, 2 runs (76 to 89 atoms): 1 s each on one shared H100.", "rev-vdW-DF2 relaxation of a slab in our DFT code, 10 runs (76 to 89 atoms): 37 to 673 s each on 16 vCPUs (AMD EPYC, Intel Xeon).", "rev-vdW-DF2 single point on a slab in our DFT code, with a search for lower electronic states, 7 runs (76 to 89 atoms): 21 to 476 s each on 16 vCPUs (AMD EPYC, Intel Xeon).", "a search for a fragment's poses with the learned potential PET-MAD (77 atoms): 1,433 s on 16 vCPUs (AMD EPYC).", "a search for a fragment's poses among spectators with the learned potential PET-MAD (89 atoms): 1,675 s on 16 vCPUs (Intel Xeon).", "r²SCAN+rVV10 single point on a slab in our DFT code, with a search for lower electronic states, 4 runs (76 to 89 atoms): 142 to 338 s each on 16 vCPUs (AMD EPYC, Intel Xeon).", "optB88-vdW single point on a slab in our DFT code, with a search for lower electronic states, 4 runs (76 to 89 atoms): 52 to 255 s each on 16 vCPUs (AMD EPYC, Intel Xeon).", "RPBE single point on a slab in our DFT code, with a search for lower electronic states, 4 runs (76 to 89 atoms): 48 to 175 s each on 16 vCPUs (AMD EPYC, Intel Xeon).", "rev-vdW-DF2 force constants of an adsorbate by finite differences in our DFT code, 3 runs (89 atoms): 379 to 762 s each on 16 vCPUs (AMD EPYC, Intel Xeon).", "rev-vdW-DF2 relaxation with a molecule's height held in our DFT code, with the learned potential PET-MAD choosing the steps, 2 runs (89 atoms): 220 to 466 s each on 16 vCPUs (AMD EPYC, Intel Xeon)."]}